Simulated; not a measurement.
{"formula": "NbRuRhSn", "space_group": "I-4m2", "property": "electric field gradients and quadrupole couplings", "method": {"name": "r²SCAN", "program": "dft", "known_error": "In our tests on 74 crystals, 83 quadrupole couplings of various elements lay typically 10% from the measured ones, and within 25% four times in five, though small ones can be far off."}, "notes": ["The gradients are for atoms at rest. Vzz is the tensor's principal value of largest size. A coupling is the size of eQVzz/h, for the isotope's tabulated quadrupole moment Q (Stone, IAEA, INDC(NDS)-0833, 2021).", "Spin–orbit coupling is left out, which can move the gradients at and beside Sn. In our tests it moved some heavy elements' by next to nothing, and Bi's in Bi₂Se₃ by over half."], "caution": "Some of these results are doubtful; see the notes after them.", "values": {"sites": {"Nb": {"Vzz_1e21_V_per_m2": -1.9, "asymmetry": 0.0, "Vzz_axis": "along c", "isotope": "93Nb", "quadrupole_coupling_size_MHz": 14.7, "highest_NQR_line_MHz": 2.45}, "Ru": {"Vzz_1e21_V_per_m2": -2.99, "asymmetry": 0.0, "isotope": "101Ru", "quadrupole_coupling_size_MHz": 33.3, "highest_NQR_line_MHz": 9.98}, "Rh": {"Vzz_1e21_V_per_m2": -2.86, "asymmetry": 0.0}, "Sn": {"Vzz_1e21_V_per_m2": 5.06, "asymmetry": 0.0}}}, "structure": {"cell": {"a": 4.17, "c": 7.396}, "sites": [["Nb", "2a", 0, 0, 0], ["Ru", "2c", 0, 0.5, 0.25], ["Rh", "2d", 0, 0.5, 0.75], ["Sn", "2b", 0, 0, 0.5]], "relaxed_in": "r²SCAN", "starting_structure": "a calculated one from the Alexandria database"}, "ground_state": {"method": "r²SCAN", "program": "dft", "energy_above_hull_meV_per_atom": 41, "magnetic_order": "none"}, "notes_on_the_results": {"notes": ["By Löwdin's projections, Nb's d orbitals hold 4.14 electrons, and dxy + dx²−y² − (dxz + dyz)/2 − dz² is +0.09, with z along the axis of Vzz. These counts move charge from anions to cations, so they compare only between sites with like neighbours, and to about 0.03 electron. A positive imbalance makes Vzz more positive, but uneven p orbitals, which aren't counted, often outweigh it.", "At Ru, Rh and Sn, a coarser mesh of k-points may change the gradient by up to a quarter, or by 0.04 × 10²¹ V/m² where it is small."]}, "run_times": {"this_property": ["r²SCAN single point with electric field gradients (4 atoms, 16,000 k-points): 25 s on 16 vCPUs (AMD EPYC).", "r²SCAN single point with electric field gradients (4 atoms, 6,400 k-points): 35 s on 4 vCPUs (AMD EPYC).", "r²SCAN single point (4 atoms, 3,456 k-points): 32 s on 4 vCPUs (AMD EPYC).", "Together these used 11 vCPU-minutes."]}}